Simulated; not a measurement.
{"series": "Core levels of the products of the adsorption of compounds of Al on bare Cu₂O(111)", "what_changes": "the ligands", "about": "These values are gathered from the members' own records, and the series may have further members that aren't given here. A pair of members is compared in the methods that have both. The methods disagree on it if two put it in opposite orders, each by more than any stated margin, and it's otherwise too close to tell if one is within that margin. Signs are counted likewise. A percentage is null where the mean size is within the margin. Agreement between methods doesn't show that they're right.", "quantities": [{"quantity": "Al 2p3/2 binding energy from the clean face's vacuum level, in eV", "methods_and_checks": ["Plane-wave PAW DFT in VASP 6.6.1, as the difference of total energies with and without a core hole, corrected on a surface for the hole's periodic images. Each functional takes the same structure, which r²SCAN+rVV10 in our DFT code relaxed, mostly from a learned potential's proposal. Each element's binding energies are tied to one measured line, so the functionals' agreement on their size shows little, and it's their changes between members that test them. The runs have a frozen core, and on our test molecules r²SCAN's 2p shifts of Al, Si, P and S were on average 6 to 7% larger than all-electron PySCF's, by up to 0.6 eV, and some metals' were off by as large a share or more. A small shift whose initial- and final-state parts nearly cancel can be off by a larger one. A member with unlike atoms of an element gives the sort that its note names. Unless the quantity names an element, that atom can be of another element from one member to the next, as the one that binds comes first. Outside metals each face has its own zero, its vacuum level, so a change of binding energy between faces includes that of their potentials, and spectra wouldn't show it as it stands. Members can differ in their site and coverage, and their own records have the known errors."], "members": [{"member": "AlMe2Cl", "note": "2p3/2 of Al in CH3AlCl, bonded to C and Cl, and to 2 O of the surface; its sort is unchecked against measurements", "r²SCAN": 79.39, "HSE06": 79.41, "PBEsol": 79.24}, {"member": "AlMe3", "note": "2p3/2 of Al in CH3Al, bonded to C, and to 3 O of the surface; its own record has a doubt; its sort is unchecked against measurements", "r²SCAN": 78.47, "HSE06": 78.44, "PBEsol": 78.35}, {"member": "AlMe2(OiPr)", "note": "2p3/2 of Al in C4H10AlO, bonded to O and C, and to 2 O of the surface; its own record has a doubt; its sort is unchecked against measurements", "r²SCAN": 78.46, "HSE06": 78.42, "PBEsol": 78.34}, {"member": "AlEt3", "note": "2p3/2 of Al in C4H10Al, bonded to 2 C, and to 2 O of the surface; its sort is unchecked against measurements", "r²SCAN": 78.37, "HSE06": 78.35, "PBEsol": 78.25}], "agreement": {"margin": 0.1, "all methods": {"on_each_member's_sign": {"agree": 4, "disagree": 0}, "on_each_pair's_order": {"agree": 3, "disagree": 0, "too_close_to_tell": 3}}, "HSE06 against r²SCAN": {"on_each_member's_sign": {"agree": 4, "disagree": 0}, "on_each_pair's_order": {"agree": 3, "disagree": 0, "too_close_to_tell": 3}, "mean_difference": -0.0175, "mean_absolute_difference_as_percent_of_the_mean_size": 0.0, "mean_absolute_difference_in_changes_between_members_as_percent_of_their_mean_size": 6.2}, "PBEsol against r²SCAN": {"on_each_member's_sign": {"agree": 4, "disagree": 0}, "on_each_pair's_order": {"agree": 3, "disagree": 0, "too_close_to_tell": 3}, "mean_difference": -0.128, "mean_absolute_difference_as_percent_of_the_mean_size": 0.2, "mean_absolute_difference_in_changes_between_members_as_percent_of_their_mean_size": 2.9}}}, {"quantity": "shift of the named atom's line from the free molecule's, in eV", "methods_and_checks": ["Plane-wave PAW DFT in VASP 6.6.1, as the difference of total energies with and without a core hole, corrected on a surface for the hole's periodic images. Each functional takes the same structure, which r²SCAN+rVV10 in our DFT code relaxed, mostly from a learned potential's proposal. Each element's binding energies are tied to one measured line, so the functionals' agreement on their size shows little, and it's their changes between members that test them. The runs have a frozen core, and on our test molecules r²SCAN's 2p shifts of Al, Si, P and S were on average 6 to 7% larger than all-electron PySCF's, by up to 0.6 eV, and some metals' were off by as large a share or more. A small shift whose initial- and final-state parts nearly cancel can be off by a larger one. A member with unlike atoms of an element gives the sort that its note names. Unless the quantity names an element, that atom can be of another element from one member to the next, as the one that binds comes first. Outside metals each face has its own zero, its vacuum level, so a change of binding energy between faces includes that of their potentials, and spectra wouldn't show it as it stands. Members can differ in their site and coverage, and their own records have the known errors."], "members": [{"member": "AlMe2Cl", "note": "2p3/2 of Al in CH3AlCl, bonded to C and Cl, and to 2 O of the surface; counted from free AlMe2Cl's Al bonded to 2 C and Cl; its sort is unchecked against measurements", "r²SCAN": -1.06, "HSE06": -1.02, "PBEsol": -1.13}, {"member": "AlMe3", "note": "2p3/2 of Al in CH3Al, bonded to C, and to 3 O of the surface; counted from free AlMe3's Al bonded to 3 C; its own record has a doubt; its sort is unchecked against measurements", "r²SCAN": -0.87, "HSE06": -0.87, "PBEsol": -0.96}, {"member": "AlMe2(OiPr)", "note": "2p3/2 of Al in C4H10AlO, bonded to O and C, and to 2 O of the surface; counted from free AlMe2(OiPr)'s Al bonded to O and 2 C; its own record has a doubt; its sort is unchecked against measurements", "r²SCAN": -0.97, "HSE06": -1.01, "PBEsol": -1.03}, {"member": "AlEt3", "note": "2p3/2 of Al in C4H10Al, bonded to 2 C, and to 2 O of the surface; counted from free AlEt3's Al bonded to 3 C; its sort is unchecked against measurements", "r²SCAN": -0.53, "HSE06": -0.53, "PBEsol": -0.62}], "agreement": {"margin": 0.1, "all methods": {"on_each_member's_sign": {"agree": 4, "disagree": 0}, "on_each_pair's_order": {"agree": 4, "disagree": 0, "too_close_to_tell": 2}}, "HSE06 against r²SCAN": {"on_each_member's_sign": {"agree": 4, "disagree": 0}, "on_each_pair's_order": {"agree": 4, "disagree": 0, "too_close_to_tell": 2}, "mean_difference": 0.0, "mean_absolute_difference_as_percent_of_the_mean_size": 2.3, "mean_absolute_difference_in_changes_between_members_as_percent_of_their_mean_size": 14.2}, "PBEsol against r²SCAN": {"on_each_member's_sign": {"agree": 4, "disagree": 0}, "on_each_pair's_order": {"agree": 4, "disagree": 0, "too_close_to_tell": 2}, "mean_difference": -0.0775, "mean_absolute_difference_as_percent_of_the_mean_size": 9.0, "mean_absolute_difference_in_changes_between_members_as_percent_of_their_mean_size": 6.5}}}, {"quantity": "C 1s binding energy from the clean face's vacuum level, in eV", "methods_and_checks": ["Plane-wave PAW DFT in VASP 6.6.1, as the difference of total energies with and without a core hole, corrected on a surface for the hole's periodic images. Each functional takes the same structure, which r²SCAN+rVV10 in our DFT code relaxed, mostly from a learned potential's proposal. Each element's binding energies are tied to one measured line, so the functionals' agreement on their size shows little, and it's their changes between members that test them. The runs have a frozen core, and on our test molecules r²SCAN's 2p shifts of Al, Si, P and S were on average 6 to 7% larger than all-electron PySCF's, by up to 0.6 eV, and some metals' were off by as large a share or more. A small shift whose initial- and final-state parts nearly cancel can be off by a larger one. A member with unlike atoms of an element gives the sort that its note names. Unless the quantity names an element, that atom can be of another element from one member to the next, as the one that binds comes first. Outside metals each face has its own zero, its vacuum level, so a change of binding energy between faces includes that of their potentials, and spectra wouldn't show it as it stands. Members can differ in their site and coverage, and their own records have the known errors."], "members": [{"member": "AlMe2Cl", "note": "1s of C in CH3, bonded to 3 H, and to O of the surface; its own record has a doubt; its sort is unchecked against measurements. Its energy was slow to settle, probably as electrons drifted into a level that the hole pulls down, so every functional's value may include some or all of that transfer.", "r²SCAN": 291.68, "HSE06": 291.79, "PBEsol": 291.6}, {"member": "AlMe3", "note": "1s of C in CH3, bonded to 3 H, and to O of the surface; its own record has a doubt; its sort is unchecked against measurements. Its energy was slow to settle, probably as electrons drifted into a level that the hole pulls down, so every functional's value may include some or all of that transfer.", "r²SCAN": 291.22, "HSE06": 291.3, "PBEsol": 291.12}, {"member": "AlMe2(OiPr)", "note": "1s of C in C4H10AlO, bonded to 3 H and C, and to Cu of the surface; its own record has a doubt; its sort is unchecked against measurements", "r²SCAN": 290.33, "HSE06": 290.52, "PBEsol": 290.28}, {"member": "AlEt3", "note": "1s of C in C4H10Al, bonded to 3 H and C, and to Cu of the surface; its sort is unchecked against measurements", "r²SCAN": 290.29, "HSE06": 290.51, "PBEsol": 290.25}], "agreement": {"margin": 0.1, "all methods": {"on_each_member's_sign": {"agree": 4, "disagree": 0}, "on_each_pair's_order": {"agree": 5, "disagree": 0, "too_close_to_tell": 1}}, "HSE06 against r²SCAN": {"on_each_member's_sign": {"agree": 4, "disagree": 0}, "on_each_pair's_order": {"agree": 5, "disagree": 0, "too_close_to_tell": 1}, "mean_difference": 0.15, "mean_absolute_difference_as_percent_of_the_mean_size": 0.1, "mean_absolute_difference_in_changes_between_members_as_percent_of_their_mean_size": 9.9}, "PBEsol against r²SCAN": {"on_each_member's_sign": {"agree": 4, "disagree": 0}, "on_each_pair's_order": {"agree": 5, "disagree": 0, "too_close_to_tell": 1}, "mean_difference": -0.0675, "mean_absolute_difference_as_percent_of_the_mean_size": 0.0, "mean_absolute_difference_in_changes_between_members_as_percent_of_their_mean_size": 4.2}}}, {"quantity": "shift from the substrate's own line, of a surface atom that the species has changed, in eV", "methods_and_checks": ["Plane-wave PAW DFT in VASP 6.6.1, as the difference of total energies with and without a core hole, corrected on a surface for the hole's periodic images. Each functional takes the same structure, which r²SCAN+rVV10 in our DFT code relaxed, mostly from a learned potential's proposal. Each element's binding energies are tied to one measured line, so the functionals' agreement on their size shows little, and it's their changes between members that test them. The runs have a frozen core, and on our test molecules r²SCAN's 2p shifts of Al, Si, P and S were on average 6 to 7% larger than all-electron PySCF's, by up to 0.6 eV, and some metals' were off by as large a share or more. A small shift whose initial- and final-state parts nearly cancel can be off by a larger one. A member with unlike atoms of an element gives the sort that its note names. Unless the quantity names an element, that atom can be of another element from one member to the next, as the one that binds comes first. Outside metals each face has its own zero, its vacuum level, so a change of binding energy between faces includes that of their potentials, and spectra wouldn't show it as it stands. Members can differ in their site and coverage, and their own records have the known errors."], "members": [{"member": "AlMe2Cl", "note": "1s of surface O bonded to Cu, and to C and Al of the species; its sort is unchecked against measurements", "r²SCAN": 1.78, "HSE06": 1.88, "PBEsol": 1.61}, {"member": "AlMe3", "note": "1s of surface O bonded to Cu, and to C and Al of the species; the mean of 1 at 0.72 and 1 at 1.13 in r²SCAN; its own record has a doubt; its sort is unchecked against measurements", "r²SCAN": 0.92, "HSE06": 0.97, "PBEsol": 0.75}, {"member": "AlMe2(OiPr)", "note": "2p3/2 of surface Cu bonded to 2 H and O, and to C of the species; its own record has a doubt; its sort is unchecked against measurements", "r²SCAN": 0.63, "HSE06": 0.76, "PBEsol": 0.59}, {"member": "AlEt3", "note": "2p3/2 of surface Cu bonded to 2 H and O, and to C of the species; its sort is unchecked against measurements", "r²SCAN": 0.61, "HSE06": 0.71, "PBEsol": 0.58}], "agreement": {"margin": 0.1, "all methods": {"on_each_member's_sign": {"agree": 4, "disagree": 0}, "on_each_pair's_order": {"agree": 5, "disagree": 0, "too_close_to_tell": 1}}, "HSE06 against r²SCAN": {"on_each_member's_sign": {"agree": 4, "disagree": 0}, "on_each_pair's_order": {"agree": 5, "disagree": 0, "too_close_to_tell": 1}, "mean_difference": 0.095, "mean_absolute_difference_as_percent_of_the_mean_size": 9.6, "mean_absolute_difference_in_changes_between_members_as_percent_of_their_mean_size": 6.3}, "PBEsol against r²SCAN": {"on_each_member's_sign": {"agree": 4, "disagree": 0}, "on_each_pair's_order": {"agree": 5, "disagree": 0, "too_close_to_tell": 1}, "mean_difference": -0.103, "mean_absolute_difference_as_percent_of_the_mean_size": 10.4, "mean_absolute_difference_in_changes_between_members_as_percent_of_their_mean_size": 14.5}}}]}